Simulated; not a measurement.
{"formula": "Sr2YRh4Sn3", "space_group": "P-4m2", "property": "surface energy and work function", "of": {"face": "(1 0 1)", "terminations": ["half a plane of Sr, with Sr at 0.14 Å and RhSn at 1.11 Å beneath it as cut", "half a plane of Sr, with YRh at 0.97 Å beneath it as cut"]}, "method": {"name": "r²SCAN on a slab", "program": "dft", "known_error": "In our r²SCAN tests, work functions were 0.2 eV too low on average and up to 0.7 (37 faces of 16 crystals), and five elements' mean surface energies within 21% of measurement; compounds' are untested."}, "notes": ["The surface stress is rough: in our test on one face of a metal, it went from 0.8 to 1.9 N/m with the mesh and the thickness.", "The cut leaves half of one plane on each side, and a face that ends in a whole plane can have very different values.", "The slab's two sides differ, so its energy and stress are their means, and any pair of numbers is in the order of the terminations.", "The slab is bare and stoichiometric. A learned potential (PET-OMat) chose its cut and starting positions, from which r²SCAN relaxed it, with its middle held. A reconstruction may have been missed, and no other thickness was tried.", "The values leave out spin–orbit coupling."], "structure": {"cell": {"a": 4.485, "c": 11.36}, "sites": [["Sr", "2g", 0, 0.5, 0.267], ["Y", "1a", 0, 0, 0], ["Rh", "1c", 0.5, 0.5, 0.5], ["Rh", "1d", 0, 0, 0.5], ["Rh", "2g", 0, 0.5, 0.8575], ["Sn", "1b", 0.5, 0.5, 0], ["Sn", "2g", 0, 0.5, 0.6214]], "relaxed_in": "r²SCAN", "starting_structure": "a calculated one from the Alexandria database", "slab": {"atoms": 60, "thickness_A": 12.5, "surface_cell": {"a": 8.97, "b": 12.21, "gamma": 90.0}}}, "values": {"mean_surface_energy_J_per_m2": 1.08, "work_function_eV": [2.51, 2.81], "mean_tensile_surface_stress_averaged_over_directions_N_per_m": 1.1, "outer_atoms_move_out_from_slab_middle_A": [{"Sr": -0.27}, {"Sr": -0.17}]}, "ground_state": {"method": "r²SCAN", "program": "dft", "energy_above_hull_meV_per_atom": 19, "magnetic_order": "none"}, "notes_on_the_results": {"notes": ["The cut breaks 12.8 Sr–Rh (3.47 Å), 11.0 Sr–Sn (3.42 to 3.77 Å), 5.5 Rh–Sn (2.63 to 2.77 Å), 5.5 Sr–Y (3.77 Å), 3.7 Rh–Rh (3.17 Å), 3.7 Y–Sn (3.17 Å) and 1.8 Y–Rh (2.77 Å) bonds per nm², for the two new faces together.", "Another cut of this face gives 1.09 J/m², as the mean of its two sides."]}, "run_times": {"this_property": ["The learned potential PET-OMat, first guess at the structure, which DFT may not use (10 atoms): 13 s on 4 vCPUs (AMD EPYC).", "The learned potential PET-OMat, screening and relaxations of candidate slabs, 3 runs (at most 112 atoms): from 34 s (1 face) to 4.6 min (13 faces) on 16 vCPUs, summing to 6.4 min.", "r²SCAN relaxation in a fixed cell, 5 runs (cell with vacuum): from 26 s (10 atoms, 81 k-points, 4 steps) to 3.5 min (30 atoms, 27 k-points, 5 steps) on 16 vCPUs (Intel Xeon), summing to 10 min.", "r²SCAN single point (10 atoms, 169 k-points, cell with vacuum): 91 s on 4 vCPUs (Intel Xeon).", "r²SCAN single point, 9 runs: from 31 s (10 atoms, 1,014 k-points) to 3.9 min (60 atoms, 35 k-points, cell with vacuum) on 16 vCPUs, summing to 14 min.", "Together these used 8.3 vCPU-hours.", "These runs were for 5 cuts of its faces together."]}}